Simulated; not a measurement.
{"formula": "TlSbB2O6", "space_group": "Cc", "property": "relaxed structure and formation energy", "method": {"name": "r²SCAN", "program": "our DFT code", "known_error": "On oxides and halides in our tests, it missed measured formation enthalpies by 0.07 eV per atom and volumes by 1% on average. Its competing phases and elements may have used any of our builds. Put on one zero, their energies agreed within 0.13 meV per atom in nine of ten, but about one magnetic run in fifty ended in another state."}, "notes": ["A learned potential took the relaxation's first steps, and DFT finished it. No distortion of lower symmetry was looked for, except any that an order of spins or orbitals brings, so the crystal may be unstable against one.", "The values with spin–orbit coupling rest on a further run, with no atom moved. All the others leave it out. In our tests on six compounds, our DFT code and VASP differed by 0.01 eV per atom on average in the coupling's effect on the formation energy.", "The hull is built from a list of measured and predicted phases of these elements, in the same method. Most of those were relaxed by a learned potential and then loosely by DFT, which in a few left the potential's cell as it was.", "Without spin–orbit coupling, which lowers free atoms of Tl, Pb, Bi and Po, the cohesive energy is too high.", "A label such as B1 counts that element's sites, in the structure's order.", "Our list of phases has no other structure of this formula, so none was compared.", "The gap in r²SCAN is typically 20 to 30% too narrow, by our tests."], "values": {"formation_energy_eV_per_atom": -1.978, "energy_above_hull_meV_per_atom": 2, "cohesive_energy_eV_per_atom": 5.38, "band_gap_eV": 3.81, "gap_is_direct": true, "least_direct_gap_eV": 3.81, "density_g_per_cm3": 5.77, "volume_Å3_per_atom": 12.77, "magnetic_order": "none", "formation_energy_with_spin_orbit_eV_per_atom": -1.954, "band_gap_with_spin_orbit_eV": 3.8, "least_direct_gap_with_spin_orbit_eV": 3.8, "dimensions_of_bonding": 3, "is_polar": true, "nearest_neighbours_Å": {"B–O": 1.35, "Sb–O": 1.95, "Tl–O": 2.74}, "neighbours": {"Tl": "10 O at 2.74 to 3.12 Å [2 more O at 3.52 to 3.53 Å]", "Sb": "6 O at 1.95 to 2.01 Å [SbO₆ octahedron, angles 82 to 98°]", "B1 and B2": "3 O at 1.35 to 1.40 Å", "O1": "2 Sb at 1.95 and 1.96 Å (144° apart) and 1 Tl at 3.06 Å", "O2": "1 B at 1.36 Å, 1 Sb at 1.97 Å (B–O–Sb 144°) and 1 Tl at 3.02 Å", "O3": "2 B at 1.38 and 1.40 Å (128° apart) and 2 Tl at 3.02 and 3.07 Å", "O4 and O5": "1 B at 1.35 to 1.36 Å, 1 Sb at 1.98 to 2.01 Å (B–O–Sb 127 to 143°) and 2 Tl at 2.92 to 3.12 Å", "O6": "1 B at 1.37 Å, 1 Sb at 1.99 Å (B–O–Sb 126°) and 2 Tl at 2.74 and 3.09 Å"}, "shortest_distances_of_other_pairs_Å": {"Tl–B": 3.19, "Tl–Tl": 3.72, "Sb–Sb": 3.72, "Tl–Sb": 4.0}, "lowest_mixture_of_other_formulas": [{"formula": "TlB5O8", "space_group": "Pbca", "share_of_atoms": 0.504, "formation_energy_eV_per_atom": -2.423}, {"formula": "Tl3Sb4O10(BO3)", "space_group": "P-1", "share_of_atoms": 0.42, "formation_energy_eV_per_atom": -1.546, "structure_is_by_analogy": true}, {"formula": "TlSb5O13", "space_group": "Cmcm", "share_of_atoms": 0.076, "formation_energy_eV_per_atom": -1.444, "structure_is_by_analogy": true}], "energy_above_that_mixture_meV_per_atom": 2}, "structure": {"cell": {"a": 11.625, "b": 7.185, "c": 7.426, "beta": 124.56}, "sites": [["Tl", "4a", 0, 0.0099, 0], ["Sb", "4a", 0.0933, 0.4857, 0.8306], ["B", "4a", 0.295, 0.1349, -0.0008], ["B", "4a", 0.3257, 0.2051, 0.5864], ["O", "4a", 0.0942, 0.4172, 0.0854], ["O", "4a", 0.1976, 0.2594, 0.8565], ["O", "4a", 0.2493, 0.0501, 0.4677], ["O", "4a", 0.2697, 0.3783, 0.5309], ["O", "4a", 0.4288, 0.1841, 0.1527], ["O", "4a", 0.4614, 0.1941, 0.7643]], "relaxed_in": "r²SCAN", "before_relaxation": {"source": "a guess, made by putting other elements into another crystal's structure, and relaxing or resizing it with learned potentials", "space_group": "Cc", "cell": {"a": 11.711, "b": 7.165, "c": 7.435, "beta": 125.09}, "sites": [["Tl", "4a", 0, 0.014, 0], ["Sb", "4a", 0.095, 0.4852, 0.8327], ["B", "4a", 0.2956, 0.1338, 0.0015], ["B", "4a", 0.328, 0.2065, 0.5924], ["O", "4a", 0.0963, 0.4146, 0.0882], ["O", "4a", 0.1975, 0.2572, 0.8564], ["O", "4a", 0.2505, 0.0512, 0.4743], ["O", "4a", 0.2724, 0.3804, 0.5395], ["O", "4a", 0.4298, 0.1846, 0.1519], ["O", "4a", 0.4648, 0.1958, 0.7683]]}}, "notes_on_the_results": {"notes": ["Through its 10 O, Tl shares faces with 2 Tl, edges with 3 Sb and 3 B, and corners with 3 Sb and 5 B. Through its 6 O, Sb shares edges with 3 Tl, and corners with 3 Tl, 2 Sb (Sb–O–Sb 144°) and 4 B. Through its 3 O, B1 shares an edge with 1 Tl, and corners with 3 Tl, 2 Sb and 1 B (B–O–B 128°). Through its 3 O, B2 shares edges with 2 Tl, and corners with 2 Tl, 2 Sb and 1 B (B–O–B 128°).", "The formation energy is relative to hcp Tl, rhombohedral Sb, α-rhombohedral B and O₂ molecules.", "The relaxed crystal is itself among the listed phases, one built by analogy with a form of KSbB₂O₆.", "No moments survive from a start with parallel spins.", "The band gap is direct, at Γ."]}, "run_times": {"relaxation_and_ground_state": ["The learned potential PET-MAD, first guess at the structure, which DFT may not use (20 atoms): 15 s on 4 vCPUs (AMD EPYC).", "Our DFT code, r²SCAN single point, 2 runs (20 atoms): 15 s (24 k-points) and 54 s (45 k-points, spin-polarised) on 4 vCPUs (Intel Xeon).", "Our DFT code, r²SCAN relaxation, 2 runs (20 atoms): 20 s (144 k-points, 2 steps) and 21 s (45 k-points, 8 steps) on 16 vCPUs (Intel Xeon).", "Our DFT code, r²SCAN single point with band energies (20 atoms, 45 k-points, bands at 68 k-points): 19 s on 16 vCPUs (Intel Xeon).", "Our DFT code, r²SCAN single point with band energies (20 atoms, 45 k-points, bands at 6 k-points): 26 s on 4 vCPUs (Intel Xeon).", "Our DFT code, r²SCAN+SOC single point with band energies (20 atoms, 24 k-points, bands at 11 k-points): 34 s on 16 vCPUs (Intel Xeon).", "Together these used 32 vCPU-minutes."]}}